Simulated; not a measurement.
{"series": "The Nb–S system: Hall coefficients", "what_changes": "the structure, and the share of S where the formulas differ", "about": "These values are gathered from the members' own records, and the series may have further members that aren't given here. A pair of members is compared in the methods that have both. The methods disagree on it if two put it in opposite orders, each by more than any stated margin, and it's otherwise too close to tell if one is within that margin. Signs are counted likewise. A percentage is null where the mean size is within the margin. Agreement between methods doesn't show that they're right.", "quantities": [{"quantity": "the mean weak-field Hall coefficient at 295 K, for equal mean free paths, in 1e-10 m³/C", "methods_and_checks": ["Plane-wave PAW DFT, on perfect crystals at zero pressure, some of which may really be disordered, or stable only at another pressure or temperature. The main method is r²SCAN. Every method takes the main one's 0 K lattice. The transport is semiclassical, and the scattering isn't calculated: all states are assumed to have equal paths. The mean is a third of the Hall tensor's trace, and is negative for electrons. Our Hall coefficients missed their lab check, which was fixed beforehand for equal paths. In 15 nonmagnetic compounds at room temperature, two of them silicides and none an aluminide, the main method's differed from the measured ones by a median 59%, with one sign wrong, and 5 of 14 elements' signs were wrong too. For equal times the compounds' differed by 57%, with no sign wrong. With the phonons' own scattering they differed by 39%, with no sign wrong, in the 14 that gave a value. Most of the measurements are of films or were read off figures, and three doubtful ones were left out. Other studies of three of our worst misses, which we looked for only afterwards, differ from those used by up to tenfold and lie nearer to ours, so these figures may overstate our errors up to twofold."], "members": [{"member": "NbS (P-6m2)", "note": "In HSE06 the program warned of a possible lower state, with a gap or unpaired spins, though true metals can get that warning too. None was searched for.", "r²SCAN": -0.949, "PBEsol": -1.01, "LAK": -0.992, "HSE06": -1.06, "r²SCAN with spin–orbit coupling": -0.949}, {"member": "NbS (P6_3/mmc)", "note": "In HSE06 the program warned of a possible lower state, with a gap or unpaired spins, though true metals can get that warning too. None was searched for. Its lattice has imaginary harmonic phonons at 295 K in r²SCAN and RPBE, of up to 12i meV. Whether the real crystal keeps this structure wasn't calculated. In r²SCAN the program warned that its phonons hadn't converged with their meshes.", "r²SCAN": -1.38, "PBEsol": -1.25, "LAK": -1.35, "HSE06": -1.52, "r²SCAN with spin–orbit coupling": -1.42}, {"member": "Nb3S4 (P6_3/m)", "note": "In HSE06 the program warned of a possible lower state, with a gap or unpaired spins, though true metals can get that warning too. None was searched for. The mean Hall coefficient's sign depends on the scattering: r²SCAN's for equal paths is the opposite of that for equal times, and so may be wrong. In r²SCAN its ρλ differs 5.6-fold between directions, so a polycrystal's Hall coefficient can lie far from this mean.", "r²SCAN": 7.99, "PBEsol": 3.13, "LAK": 10.7, "HSE06": 7.47, "r²SCAN with spin–orbit coupling": 6.47}, {"member": "NbS3 (P2_1/m)", "note": "Dispersion may matter to its structure, and was left out, so any weakly bound layers or chains may lie too far apart. In HSE06 the program warned of a possible lower state, with a gap or unpaired spins, though true metals can get that warning too. None was searched for. For a field along at least one axis, the Hall coefficient's sign depends on the scattering. In r²SCAN its ρλ differs 500-fold between directions, so a polycrystal's Hall coefficient can lie far from this mean. In r²SCAN, PBEsol, LAK, HSE06 and r²SCAN with spin–orbit coupling it conducts so poorly in some direction that the Hall components with the current or the Hall voltage along it, and so their mean, may be numerically unsure.", "r²SCAN": -26.5, "PBEsol": -26.4, "LAK": -16.0, "HSE06": -39.1, "r²SCAN with spin–orbit coupling": -24.4}], "agreement": {"margin": 0.05, "all methods": {"on_each_member's_sign": {"agree": 4, "disagree": 0}, "on_each_pair's_order": {"agree": 6, "disagree": 0}}, "PBEsol against r²SCAN": {"on_each_member's_sign": {"agree": 4, "disagree": 0}, "on_each_pair's_order": {"agree": 6, "disagree": 0}, "mean_difference": -1.17, "mean_absolute_difference_as_percent_of_the_mean_size": 14.0, "mean_absolute_difference_in_changes_between_members_as_percent_of_their_mean_size": 14.6}, "LAK against r²SCAN": {"on_each_member's_sign": {"agree": 4, "disagree": 0}, "on_each_pair's_order": {"agree": 6, "disagree": 0}, "mean_difference": 3.3, "mean_absolute_difference_as_percent_of_the_mean_size": 36.1, "mean_absolute_difference_in_changes_between_members_as_percent_of_their_mean_size": 33.0}, "HSE06 against r²SCAN": {"on_each_member's_sign": {"agree": 4, "disagree": 0}, "on_each_pair's_order": {"agree": 6, "disagree": 0}, "mean_difference": -3.34, "mean_absolute_difference_as_percent_of_the_mean_size": 36.3, "mean_absolute_difference_in_changes_between_members_as_percent_of_their_mean_size": 36.4}, "r²SCAN with spin–orbit coupling against r²SCAN": {"on_each_member's_sign": {"agree": 4, "disagree": 0}, "on_each_pair's_order": {"agree": 6, "disagree": 0}, "mean_difference": 0.135, "mean_absolute_difference_as_percent_of_the_mean_size": 9.9, "mean_absolute_difference_in_changes_between_members_as_percent_of_their_mean_size": 10.5}}}, {"quantity": "the mean weak-field Hall coefficient at 295 K, for equal relaxation times, in 1e-10 m³/C", "methods_and_checks": ["Plane-wave PAW DFT, on perfect crystals at zero pressure, some of which may really be disordered, or stable only at another pressure or temperature. The main method is r²SCAN. Every method takes the main one's 0 K lattice. The transport is semiclassical, and the scattering isn't calculated: all states are assumed to have equal times. The mean is a third of the Hall tensor's trace, and is negative for electrons. Our Hall coefficients missed their lab check, which was fixed beforehand for equal paths. In 15 nonmagnetic compounds at room temperature, two of them silicides and none an aluminide, the main method's differed from the measured ones by a median 59%, with one sign wrong, and 5 of 14 elements' signs were wrong too. For equal times the compounds' differed by 57%, with no sign wrong. With the phonons' own scattering they differed by 39%, with no sign wrong, in the 14 that gave a value. Most of the measurements are of films or were read off figures, and three doubtful ones were left out. Other studies of three of our worst misses, which we looked for only afterwards, differ from those used by up to tenfold and lie nearer to ours, so these figures may overstate our errors up to twofold."], "members": [{"member": "NbS (P-6m2)", "note": "In HSE06 the program warned of a possible lower state, with a gap or unpaired spins, though true metals can get that warning too. None was searched for.", "r²SCAN": -1.21, "PBEsol": -1.31, "LAK": -1.19, "HSE06": -1.2, "r²SCAN with spin–orbit coupling": -1.21}, {"member": "NbS (P6_3/mmc)", "note": "In HSE06 the program warned of a possible lower state, with a gap or unpaired spins, though true metals can get that warning too. None was searched for. Its lattice has imaginary harmonic phonons at 295 K in r²SCAN and RPBE, of up to 12i meV. Whether the real crystal keeps this structure wasn't calculated. In r²SCAN the program warned that its phonons hadn't converged with their meshes.", "r²SCAN": -2.23, "PBEsol": -2.23, "LAK": -2.05, "HSE06": -2.05, "r²SCAN with spin–orbit coupling": -2.24}, {"member": "Nb3S4 (P6_3/m)", "note": "In HSE06 the program warned of a possible lower state, with a gap or unpaired spins, though true metals can get that warning too. None was searched for. The mean Hall coefficient's sign depends on the scattering: r²SCAN's for equal paths is the opposite of that for equal times, and so may be wrong. In r²SCAN its ρλ differs 5.6-fold between directions, so a polycrystal's Hall coefficient can lie far from this mean.", "r²SCAN": -3.96, "PBEsol": -3.44, "LAK": -3.99, "HSE06": -10.6, "r²SCAN with spin–orbit coupling": -3.91}, {"member": "NbS3 (P2_1/m)", "note": "Dispersion may matter to its structure, and was left out, so any weakly bound layers or chains may lie too far apart. In HSE06 the program warned of a possible lower state, with a gap or unpaired spins, though true metals can get that warning too. None was searched for. For a field along at least one axis, the Hall coefficient's sign depends on the scattering. In r²SCAN its ρλ differs 500-fold between directions, so a polycrystal's Hall coefficient can lie far from this mean. In r²SCAN, PBEsol, LAK, HSE06 and r²SCAN with spin–orbit coupling it conducts so poorly in some direction that the Hall components with the current or the Hall voltage along it, and so their mean, may be numerically unsure.", "r²SCAN": -31.8, "PBEsol": -33.1, "LAK": -20.3, "HSE06": -44.0, "r²SCAN with spin–orbit coupling": -29.6}], "agreement": {"margin": 0.05, "all methods": {"on_each_member's_sign": {"agree": 4, "disagree": 0}, "on_each_pair's_order": {"agree": 6, "disagree": 0}}, "PBEsol against r²SCAN": {"on_each_member's_sign": {"agree": 4, "disagree": 0}, "on_each_pair's_order": {"agree": 6, "disagree": 0}, "mean_difference": -0.22, "mean_absolute_difference_as_percent_of_the_mean_size": 4.9, "mean_absolute_difference_in_changes_between_members_as_percent_of_their_mean_size": 5.9}, "LAK against r²SCAN": {"on_each_member's_sign": {"agree": 4, "disagree": 0}, "on_each_pair's_order": {"agree": 6, "disagree": 0}, "mean_difference": 2.92, "mean_absolute_difference_as_percent_of_the_mean_size": 29.9, "mean_absolute_difference_in_changes_between_members_as_percent_of_their_mean_size": 37.2}, "HSE06 against r²SCAN": {"on_each_member's_sign": {"agree": 4, "disagree": 0}, "on_each_pair's_order": {"agree": 6, "disagree": 0}, "mean_difference": -4.66, "mean_absolute_difference_as_percent_of_the_mean_size": 48.5, "mean_absolute_difference_in_changes_between_members_as_percent_of_their_mean_size": 46.8}, "r²SCAN with spin–orbit coupling against r²SCAN": {"on_each_member's_sign": {"agree": 4, "disagree": 0}, "on_each_pair's_order": {"agree": 6, "disagree": 0}, "mean_difference": 0.56, "mean_absolute_difference_as_percent_of_the_mean_size": 5.8, "mean_absolute_difference_in_changes_between_members_as_percent_of_their_mean_size": 7.1}}}, {"quantity": "the mean weak-field Hall coefficient at 295 K, for the phonons' own scattering, in 1e-10 m³/C", "methods_and_checks": ["Plane-wave PAW DFT, on perfect crystals at zero pressure, some of which may really be disordered, or stable only at another pressure or temperature. The main method is r²SCAN. The linearised Boltzmann equation was solved at 295 K, at each functional's own 0 K lattice and without spin–orbit coupling, with harmonic phonons and their couplings from density-functional perturbation theory. It leaves out thermal expansion, anharmonicity, defects and all other scattering. The mean is a third of the Hall tensor's trace, and is negative for electrons. Our Hall coefficients missed their lab check, which was fixed beforehand for equal paths. In 15 nonmagnetic compounds at room temperature, two of them silicides and none an aluminide, the main method's differed from the measured ones by a median 59%, with one sign wrong, and 5 of 14 elements' signs were wrong too. For equal times the compounds' differed by 57%, with no sign wrong. With the phonons' own scattering they differed by 39%, with no sign wrong, in the 14 that gave a value. Most of the measurements are of films or were read off figures, and three doubtful ones were left out. Other studies of three of our worst misses, which we looked for only afterwards, differ from those used by up to tenfold and lie nearer to ours, so these figures may overstate our errors up to twofold."], "members": [{"member": "NbS (P-6m2)", "note": "In HSE06 the program warned of a possible lower state, with a gap or unpaired spins, though true metals can get that warning too. None was searched for.", "r²SCAN": -0.562, "PBEsol": -0.57, "RPBE": -0.628}, {"member": "NbS (P6_3/mmc)", "note": "In HSE06 the program warned of a possible lower state, with a gap or unpaired spins, though true metals can get that warning too. None was searched for. Its lattice has imaginary harmonic phonons at 295 K in r²SCAN and RPBE, of up to 12i meV. Whether the real crystal keeps this structure wasn't calculated. In r²SCAN the program warned that its phonons hadn't converged with their meshes. In PBEsol the resistivity hadn't converged with the scattering's mesh. There's no value in r²SCAN and RPBE.", "PBEsol": -1.29}]}, {"quantity": "the transverse magnetoresistance at 295 K, in 10 T and for a path of 10 nm, in %", "methods_and_checks": ["Plane-wave PAW DFT, on perfect crystals at zero pressure, some of which may really be disordered, or stable only at another pressure or temperature. The main method is r²SCAN. Every method takes the main one's 0 K lattice. The transport is semiclassical, and the scattering isn't calculated: all states are assumed to have equal paths. It's a mean over three axes at right angles, and has no lab check."], "members": [{"member": "NbS (P-6m2)", "note": "In HSE06 the program warned of a possible lower state, with a gap or unpaired spins, though true metals can get that warning too. None was searched for.", "r²SCAN": 0.39, "PBEsol": 0.4, "LAK": 0.38, "HSE06": 0.38, "r²SCAN with spin–orbit coupling": 0.39}, {"member": "NbS (P6_3/mmc)", "note": "In HSE06 the program warned of a possible lower state, with a gap or unpaired spins, though true metals can get that warning too. None was searched for. Its lattice has imaginary harmonic phonons at 295 K in r²SCAN and RPBE, of up to 12i meV. Whether the real crystal keeps this structure wasn't calculated. In r²SCAN the program warned that its phonons hadn't converged with their meshes.", "r²SCAN": 1.3, "PBEsol": 1.3, "LAK": 1.4, "HSE06": 1.3, "r²SCAN with spin–orbit coupling": 1.5}, {"member": "Nb3S4 (P6_3/m)", "note": "In HSE06 the program warned of a possible lower state, with a gap or unpaired spins, though true metals can get that warning too. None was searched for.", "r²SCAN": 2.1, "PBEsol": 2.4, "LAK": 1.9, "HSE06": 1.7, "r²SCAN with spin–orbit coupling": 1.8}, {"member": "NbS3 (P2_1/m)", "note": "Dispersion may matter to its structure, and was left out, so any weakly bound layers or chains may lie too far apart. In HSE06 the program warned of a possible lower state, with a gap or unpaired spins, though true metals can get that warning too. None was searched for.", "r²SCAN": 2.5, "PBEsol": 2.7, "LAK": 2.2, "HSE06": 2.8, "r²SCAN with spin–orbit coupling": 2.3}], "agreement": {"margin": 0.01, "all methods": {"on_each_member's_sign": {"agree": 4, "disagree": 0}, "on_each_pair's_order": {"agree": 6, "disagree": 0}}, "PBEsol against r²SCAN": {"on_each_member's_sign": {"agree": 4, "disagree": 0}, "on_each_pair's_order": {"agree": 6, "disagree": 0}, "mean_difference": 0.128, "mean_absolute_difference_as_percent_of_the_mean_size": 8.1, "mean_absolute_difference_in_changes_between_members_as_percent_of_their_mean_size": 15.3}, "LAK against r²SCAN": {"on_each_member's_sign": {"agree": 4, "disagree": 0}, "on_each_pair's_order": {"agree": 6, "disagree": 0}, "mean_difference": -0.103, "mean_absolute_difference_as_percent_of_the_mean_size": 9.7, "mean_absolute_difference_in_changes_between_members_as_percent_of_their_mean_size": 19.5}, "HSE06 against r²SCAN": {"on_each_member's_sign": {"agree": 4, "disagree": 0}, "on_each_pair's_order": {"agree": 6, "disagree": 0}, "mean_difference": -0.0275, "mean_absolute_difference_as_percent_of_the_mean_size": 11.3, "mean_absolute_difference_in_changes_between_members_as_percent_of_their_mean_size": 29.6}, "r²SCAN with spin–orbit coupling against r²SCAN": {"on_each_member's_sign": {"agree": 4, "disagree": 0}, "on_each_pair's_order": {"agree": 6, "disagree": 0}, "mean_difference": -0.075, "mean_absolute_difference_as_percent_of_the_mean_size": 11.1, "mean_absolute_difference_in_changes_between_members_as_percent_of_their_mean_size": 23.8}}}]}